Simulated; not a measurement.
{"formula": "C8H4N2O2", "space_group": "P2_1/c", "property": "lattice thermal conductivity", "of": {"temperature_K": 600}, "method": {"name": "the phonons' Boltzmann equation with three-phonon, four-phonon and isotope scattering, and wave-like tunnelling between branches, on forces from r²SCAN+rVV10", "program": "The DFT code, phono3py 4.13 and FourPhonon 1.3, with our own scripts for the force constants", "known_error": "In our tests near 300 K, some in PBEsol, crystals that were too anharmonic for this method or had imaginary modes came out at 0.3 to 4 times the measured value."}, "notes": ["An element's sites are numbered in the order in which the structure lists them.", "Wavevectors q are in the reciprocal axes of the conventional cell.", "The remaining notes are on the crystal's structure and ground state.", "In a crystal of molecules, the gap in r²SCAN+rVV10 was typically 35 to 45% narrower than by G₀W₀ in our tests."], "caution": "Some of these results are doubtful; see the notes after them.", "structure": {"cell": {"a": 7.313, "b": 3.603, "c": 11.964, "beta": 98.4}, "sites": [["C", "4e", 0.0476, 0.1369, 0.392], ["C", "4e", 0.1252, 0.0104, 0.5973], ["C", "4e", 0.1661, 0.1397, 0.4927], ["C", "4e", 0.4001, 0.2171, 0.6231], ["H", "4e", 0.0867, 0.2387, 0.3138], ["H", "4e", 0.4615, 0.6928, 0.3438], ["O", "4e", 0.3435, 0.227, 0.0108], ["N", "4e", 0.2803, 0.0654, 0.678]], "relaxed_in": "r²SCAN+rVV10", "starting_structure": "a measured one from the Crystallography Open Database"}, "values": {"conductivity_W_per_m_K": null}, "ground_state": {"method": "r²SCAN+rVV10", "program": "dft", "energy_above_hull_meV_per_atom": 303, "magnetic_order": "none"}, "notes_on_the_results": {"notes": ["The conductivity isn't settled, since the calculation gives its phonons a mean width of 13.6% of their frequencies, which is too wide for the method, whose limit is 8%. That width may be the method's error, since the crystal has stiff bonds, with phonons up to 3220 cm⁻¹, and where such bonds swing, as in a molecular ion, this method can overstate four-phonon scattering. Without four-phonon scattering, whose calculated rates are unsure once they are so high, the mean width would be 1.8%. The fitted force constants give no imaginary phonon.", "Much of the heat would pass by tunnelling between modes, which this method overestimates in a crystal of weakly bound layers, chains or molecules. The solution itself came to 1.15 W/(m K), as a mean over directions. That and the figures below may be far off, and count as no values. In our tests, crystals that were too anharmonic mostly came out at 0.4 to 0.9 times their measured conductivities, but CuI at 4 times. The force constants were fitted to the forces in 70 randomly displaced supercells, with Born charges found by perturbation theory with r²SCAN.", "By direction, the solution came to 1.55 W/(m K) along a, 0.58 along b and 1.31 along c, and its principal values are 0.58, 1.29 and 1.59. The lowest lies along b. The lowest isn't settled, since much of it is tunnelling between modes, which this method overestimates across weakly bound layers or chains. The middle principal value, 1.29, may be too high, since 88% of it is tunnelling between modes, which this method overestimates across weakly bound chains or molecules.", "The heat capacity is 2.76 MJ/(m³ K). In displacements as large as classical thermal motion's, the cubic forces are 15% of the harmonic ones. The strongest bonds set that figure, which says little of a loosely held atom. Over all the modes, most of which carry little heat, the phonons' widths are on average 13.6% of their frequencies, and would be 1.8% without four-phonon scattering. Four-phonon collisions make 41% of the scattering of those that carry the heat.", "Half of the heat is carried by phonons below 50 cm⁻¹, and nine tenths below 123, in a spectrum that reaches 3220 and whose widest gap runs from 1659 to 3199. Half is carried by free paths of over 1.8 nm, in modes that hold 1.4% of the heat capacity. Half is carried by phonons that are faster than 1.8 km/s, and half by those that live longer than 1.2 ps. These medians follow whichever modes still carry the heat, so more scattering can raise them.", "By frequency, in steps of 50 cm⁻¹ from zero, the shares of the heat are 50, 36, 5, 2, 0, 0, 1 and 2%, with 4% above 400. By branch, counted from the lowest at each wavevector, the first 6 carry 19, 17, 19, 11, 5 and 4%, and the other 90 together 25%.", "These are the 8 modes with the largest shares of the heat on this mesh of 165 wavevectors, each with its number of equivalent wavevectors, its frequency, speed and lifetime, and their joint share: branch 3 at q = (0, 1/11, 0), ×2, 30 cm⁻¹, 3.4 km/s, 4.7 ps, 6.2%; branch 3 at q = (0, 1/11, 1/3), ×4, 42 cm⁻¹, 3.0 km/s, 2.1 ps, 4.3%; branch 2 at q = (1/5, 1/11, 0), ×4, 32 cm⁻¹, 2.5 km/s, 2.2 ps, 2.8%; branch 1 at q = (0, 1/11, 1/3), ×4, 27 cm⁻¹, 2.1 km/s, 2.7 ps, 2.7%; branch 1 at q = (1/5, 1/11, 0), ×4, 24 cm⁻¹, 2.0 km/s, 3.1 ps, 2.6%; branch 4 at q = (0, 0, 1/3), ×2, 41 cm⁻¹, 3.7 km/s, 1.4 ps, 2.6%; branch 4 at q = (1/5, 0, −1/3), ×2, 48 cm⁻¹, 3.3 km/s, 1.5 ps, 2.0%; branch 2 at q = (0, 1/11, 0), ×2, 20 cm⁻¹, 2.4 km/s, 2.9 ps, 1.8%. The modes nearest Γ also stand for the longer waves that the mesh misses, so their shares, and those of the lowest frequencies, depend on the mesh. The four-phonon rates are sampled at random, so the lifetime and share of a mode that is scattered mostly that way can be far off.", "It would be 33% higher without four-phonon scattering, the same with one isotope of each element, and the same by relaxation times, which treat every collision as resisting the flow. Tunnelling between modes gives 79% of it, or 0.91 W/(m K), which is left out of the shares of the heat above. Our own correction for the longest sound waves, which phono3py's mesh samples poorly, gives 3% of the conductivity. In grains of 100 nm, whose walls scatter every phonon, it is 1.14 W/(m K), or 99% as much. That includes 0.91 W/(m K) of tunnelling, which was calculated again with the walls' scattering added to the modes' widths. Of the heat in those grains, tunnelling aside, half is carried below 51 cm⁻¹ and nine tenths below 160, and the lowest three branches carry 53%. Tunnelling isn't calculated again for the mean values without four-phonon scattering and with one isotope of each element, but is held at 0.91 W/(m K).", "By the fitted force constants, the lowest optical mode at Γ is 45 cm⁻¹, moving the atoms mostly along b, with 62% of its kinetic energy on C (17% on C3 and 16% on C1), 21% on O and 15% on N; and the lowest mode of the waves that double the cell, at q = (0, 0, 1/2), is 21 cm⁻¹, moving the atoms mostly along b, with 59% of its kinetic energy on C (15% on C4 and 15% on C1), 21% on N and 18% on O. Under 40 cm⁻¹ the fit can be off by tens of cm⁻¹, and can hide a weak instability. A mode can be low because its atoms are heavy, so these shares needn't show which atom is held most loosely.", "At 600 K its phonons are strongly damped. Heat then also shifts their frequencies, which is left out, and can change the value by a third or more. The widths and the four-phonon share may be too high, and the conductivity too low, since the crystal has stiff bonds, with phonons up to 3220 cm⁻¹, and where such bonds swing, as in a molecular ion, this method can overstate four-phonon scattering. Hydrogen's zero-point motion is large, and its effect on the force constants is left out. In our test, r²SCAN gave LiH 1.5 times its measured conductivity, and NaH 3 times a pressed pellet's.", "In its harmonic spectrum, by frozen waves, a mode at Γ or on the zone's boundary is too soft, beside the calculation's noise, to be sure of its frequency or that it's real."]}, "run_times": {"this_property": ["Drawing of randomly displaced supercells: 4 s on 4 vCPUs (AMD EPYC).", "r²SCAN+rVV10 single point, 74 runs: from 5 s (160 atoms, 2 k-points) to 33 s (160 atoms, 6 k-points) on 16 vCPUs, summing to 16 min.", "r²SCAN DFPT permittivity and Born charges with their ground state (32 atoms, 36 k-points, further k-points of its own for the field's response): 30 s on 16 vCPUs (Intel Xeon).", "phono3py and FourPhonon, phonon Boltzmann transport with three-phonon scattering and randomly sampled four-phonon processes, after a fit of force constants to given forces (32 atoms, 165 three-phonon q-points): 9.2 min on 16 vCPUs (AMD EPYC).", "Together these used 7.0 vCPU-hours."]}}